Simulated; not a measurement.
{"series": "Core levels after adsorption of compounds of Ta on α-cristobalite SiO₂(101) with 2.4 OSiMe₃ and 2.4 OH per nm²", "what_changes": "the ligands", "about": "These values are gathered from the members' own records, and the series may have further members that aren't given here. A pair of members is compared in the methods that have both. The methods disagree on it if two put it in opposite orders, each by more than any stated margin, and it's otherwise too close to tell if one is within that margin. Signs are counted likewise. A percentage is null where the mean size is within the margin. Agreement between methods doesn't show that they're right.", "quantities": [{"quantity": "Ta 4f7/2 binding energy from the clean face's vacuum level, in eV", "methods_and_checks": ["Plane-wave PAW DFT in VASP 6.6.1, as the difference of total energies with and without a core hole, corrected on a surface for the hole's periodic images. Each functional takes the same structure, which r²SCAN+rVV10 in our DFT code relaxed, mostly from a learned potential's proposal. Each element's binding energies are tied to one measured line, so the functionals' agreement on their size shows little, and it's their changes between members that test them. The runs have a frozen core, and on our test molecules r²SCAN's 2p shifts of Al, Si, P and S were on average 6 to 7% larger than all-electron PySCF's, by up to 0.6 eV, and some metals' were off by as large a share or more. A small shift whose initial- and final-state parts nearly cancel can be off by a larger one. A member with unlike atoms of an element gives the sort that its note names. Unless the quantity names an element, that atom can be of another element from one member to the next, as the one that binds comes first. Outside metals each face has its own zero, its vacuum level, so a change of binding energy between faces includes that of their potentials, and spectra wouldn't show it as it stands. Members can differ in their site and coverage, and their own records have the known errors."], "members": [{"member": "TaF5", "note": "4f7/2 of Ta in TaF5, bonded to 5 F, and to O of the surface; its own record has a doubt; its sort is unchecked against measurements. Its energy was slow to settle, probably as electrons drifted into a level that the hole pulls down, so every functional's value may include some or all of that transfer.", "r²SCAN": 33.72, "HSE06": 33.95, "PBEsol": 33.05}, {"member": "TaCl5", "note": "4f7/2 of Ta in TaCl5, bonded to 5 Cl, and to O of the surface; its own record has a doubt; its sort is unchecked against measurements. Its energy was slow to settle, probably as electrons drifted into a level that the hole pulls down, so every functional's value may include some or all of that transfer.", "r²SCAN": 32.18, "HSE06": 32.24, "PBEsol": 31.5}], "agreement": {"margin": 0.1, "all methods": {"on_each_member's_sign": {"agree": 2, "disagree": 0}, "on_each_pair's_order": {"agree": 1, "disagree": 0}}, "HSE06 against r²SCAN": {"on_each_member's_sign": {"agree": 2, "disagree": 0}, "on_each_pair's_order": {"agree": 1, "disagree": 0}, "mean_difference": 0.145, "mean_absolute_difference_as_percent_of_the_mean_size": 0.4, "mean_absolute_difference_in_changes_between_members_as_percent_of_their_mean_size": 11.0}, "PBEsol against r²SCAN": {"on_each_member's_sign": {"agree": 2, "disagree": 0}, "on_each_pair's_order": {"agree": 1, "disagree": 0}, "mean_difference": -0.675, "mean_absolute_difference_as_percent_of_the_mean_size": 2.0, "mean_absolute_difference_in_changes_between_members_as_percent_of_their_mean_size": 0.6}}}, {"quantity": "shift of the named atom's line from the free molecule's, in eV", "methods_and_checks": ["Plane-wave PAW DFT in VASP 6.6.1, as the difference of total energies with and without a core hole, corrected on a surface for the hole's periodic images. Each functional takes the same structure, which r²SCAN+rVV10 in our DFT code relaxed, mostly from a learned potential's proposal. Each element's binding energies are tied to one measured line, so the functionals' agreement on their size shows little, and it's their changes between members that test them. The runs have a frozen core, and on our test molecules r²SCAN's 2p shifts of Al, Si, P and S were on average 6 to 7% larger than all-electron PySCF's, by up to 0.6 eV, and some metals' were off by as large a share or more. A small shift whose initial- and final-state parts nearly cancel can be off by a larger one. A member with unlike atoms of an element gives the sort that its note names. Unless the quantity names an element, that atom can be of another element from one member to the next, as the one that binds comes first. Outside metals each face has its own zero, its vacuum level, so a change of binding energy between faces includes that of their potentials, and spectra wouldn't show it as it stands. Members can differ in their site and coverage, and their own records have the known errors."], "members": [{"member": "TaF5", "note": "4f7/2 of Ta in TaF5, bonded to 5 F, and to O of the surface; counted from free TaF5's Ta bonded to 5 F; its own record has a doubt; its sort is unchecked against measurements. Its energy was slow to settle, probably as electrons drifted into a level that the hole pulls down, so every functional's value may include some or all of that transfer.", "r²SCAN": -2.26, "HSE06": -2.18, "PBEsol": -2.29}, {"member": "TaCl5", "note": "4f7/2 of Ta in TaCl5, bonded to 5 Cl, and to O of the surface; counted from free TaCl5's Ta bonded to 5 Cl; its own record has a doubt; its sort is unchecked against measurements. Its energy was slow to settle, probably as electrons drifted into a level that the hole pulls down, so every functional's value may include some or all of that transfer.", "r²SCAN": -1.66, "HSE06": -1.6, "PBEsol": -1.75}], "agreement": {"margin": 0.1, "all methods": {"on_each_member's_sign": {"agree": 2, "disagree": 0}, "on_each_pair's_order": {"agree": 1, "disagree": 0}}, "HSE06 against r²SCAN": {"on_each_member's_sign": {"agree": 2, "disagree": 0}, "on_each_pair's_order": {"agree": 1, "disagree": 0}, "mean_difference": 0.07, "mean_absolute_difference_as_percent_of_the_mean_size": 3.6, "mean_absolute_difference_in_changes_between_members_as_percent_of_their_mean_size": 3.3}, "PBEsol against r²SCAN": {"on_each_member's_sign": {"agree": 2, "disagree": 0}, "on_each_pair's_order": {"agree": 1, "disagree": 0}, "mean_difference": -0.06, "mean_absolute_difference_as_percent_of_the_mean_size": 3.1, "mean_absolute_difference_in_changes_between_members_as_percent_of_their_mean_size": 10.0}}}, {"quantity": "shift from the substrate's own line, of a surface atom that the species has changed, in eV", "methods_and_checks": ["Plane-wave PAW DFT in VASP 6.6.1, as the difference of total energies with and without a core hole, corrected on a surface for the hole's periodic images. Each functional takes the same structure, which r²SCAN+rVV10 in our DFT code relaxed, mostly from a learned potential's proposal. Each element's binding energies are tied to one measured line, so the functionals' agreement on their size shows little, and it's their changes between members that test them. The runs have a frozen core, and on our test molecules r²SCAN's 2p shifts of Al, Si, P and S were on average 6 to 7% larger than all-electron PySCF's, by up to 0.6 eV, and some metals' were off by as large a share or more. A small shift whose initial- and final-state parts nearly cancel can be off by a larger one. A member with unlike atoms of an element gives the sort that its note names. Unless the quantity names an element, that atom can be of another element from one member to the next, as the one that binds comes first. Outside metals each face has its own zero, its vacuum level, so a change of binding energy between faces includes that of their potentials, and spectra wouldn't show it as it stands. Members can differ in their site and coverage, and their own records have the known errors."], "members": [{"member": "TaF5", "note": "1s of surface O bonded to H and Si, and to Ta of the species; its sort is unchecked against measurements", "r²SCAN": 2.02, "HSE06": 2.08, "PBEsol": 1.91}, {"member": "TaCl5", "note": "1s of surface O bonded to H and Si, and to Ta of the species; its sort is unchecked against measurements", "r²SCAN": 1.56, "HSE06": 1.59, "PBEsol": 1.45}], "agreement": {"margin": 0.1, "all methods": {"on_each_member's_sign": {"agree": 2, "disagree": 0}, "on_each_pair's_order": {"agree": 1, "disagree": 0}}, "HSE06 against r²SCAN": {"on_each_member's_sign": {"agree": 2, "disagree": 0}, "on_each_pair's_order": {"agree": 1, "disagree": 0}, "mean_difference": 0.045, "mean_absolute_difference_as_percent_of_the_mean_size": 2.5, "mean_absolute_difference_in_changes_between_members_as_percent_of_their_mean_size": 6.5}, "PBEsol against r²SCAN": {"on_each_member's_sign": {"agree": 2, "disagree": 0}, "on_each_pair's_order": {"agree": 1, "disagree": 0}, "mean_difference": -0.11, "mean_absolute_difference_as_percent_of_the_mean_size": 6.1, "mean_absolute_difference_in_changes_between_members_as_percent_of_their_mean_size": 0.0}}}]}